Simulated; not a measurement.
{"formula": "AgCoF6", "space_group": "P-1", "property": "altermagnetism and spin splitting", "method": {"name": "r²SCAN+U+rVV10 (U = 2.3 eV on Co)", "program": "dft", "known_error": "Its classing of a given order agreed with a second analysis for all 137 antiferromagnets in our tests, so it is as sure as the calculated order and structure."}, "notes": ["The remaining notes are on the crystal's structure and ground state.", "In our tests on five chlorides and bromides, the gap in r²SCAN with a U was up to 1.5 eV too narrow. We have tested no fluoride, whose gap may be several eV too narrow.", "r²SCAN+U+rVV10 can choose the wrong magnetic order, or give one to a crystal that really has none."], "values": {"is_altermagnet": false, "largest_spin_moment_within_a_sphere_μB": 2.97}, "structure": {"cell": {"a": 4.846, "b": 4.898, "c": 5.343, "alpha": 64.71, "beta": 89.09, "gamma": 63.6}, "sites": [["Ag", "1a", 0, 0, 0], ["Co", "1f", 0.5, 0, 0.5], ["F", "2i", 0.1056, 0.1456, 0.2536], ["F", "2i", 0.2424, 0.1749, 0.7477], ["F", "2i", 0.456, 0.4161, 0.2861]], "relaxed_in": "r²SCAN+U+rVV10 (U = 2.3 eV on Co)", "starting_structure": "a calculated one, made by putting other elements into a structure from the Materials Project or the Crystallography Open Database and relaxing it with the learned potential PET-OMat"}, "ground_state": {"method": "r²SCAN+U+rVV10", "program": "dft", "energy_above_hull_meV_per_atom": 14, "magnetic_order": "antiferromagnetic"}, "notes_on_the_results": {"notes": ["In the calculated order, spins are opposed in all of the Co–Co pairs at 4.85 Å and in all at 4.90 Å. The real crystal's pattern can be another.", "It isn't an altermagnet, since a translation takes one spin's atoms to the other's, which makes the two spins' bands the same at every k-point. None of the orders that were searched is one."]}}